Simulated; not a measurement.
{"formula": "BaCa(CO3)2", "space_group": "P321", "property": "point defect", "of": {"defect": "La on Ca's site"}, "method": {"name": "r²SCAN supercell at one k-point, searched from several starting structures in PBEsol, corrected for its size, and set against HSE06's band edges", "program": "VASP 6.6.1, with our DFT code for the band edges and the permittivity, and pydefect 0.10.1 for the correction"}, "notes": ["Charges from +1 to −1 were calculated, in a supercell of 90 atoms whose images lie 10.6 Å apart. There, at one mean-value k-point, away from Γ, VASP relaxed eleven defect structures with PBEsol, and then, with r²SCAN, the best at each charge that the defect held. A relaxation stops, often at its first step in the second functional, once it is predicted to gain under 4 meV more in the first or 8 meV in the second, and that gain is counted. One that runs out of steps may have up to 50 meV left. The size correction (after Kumagai and Oba) uses a static permittivity of 7.0 to 7.9 by axis.", "Where La has a partly filled d or f shell, its levels are less sure, since r²SCAN misplaces such a shell.", "This La has its usual valence at a charge of +1, so at −1 the last electrons may be trapped on the host's atoms beside it. Only the nearest neighbours are listed, so longer bonds may be left out. HSE06 often makes so wide a gap too narrow, by a few tenths of an eV or, in the widest, by over 2 eV, so levels may lie further from one edge or both than is given, and one just inside the true gap may be missed. The edges' error also passes into the formation energies of charged states, and of those with a shallow or localised carrier.", "The remaining notes are on the crystal's structure and ground state.", "The gap in r²SCAN is typically 20 to 30% too narrow, by our tests."], "caution": "Some of these results are doubtful; see the notes after them.", "values": {"host_band_gap_eV": 6.1, "stable_charges": [1, -1], "transition_levels": [{"charges": "+1/-1", "above_valence_band_eV": 4.16, "below_conduction_band_eV": 1.94}], "formation_energy_with_fermi_level_at_valence_band_top_eV": {"+1": -2.75, "0": 2.12, "-1": 5.57}, "formation_energy_with_fermi_level_in_mid_gap_eV": 0.3, "growth_for_these_energies": {"favours_the_defect": "most", "chemical_potentials_from_elements_at_0_K_eV": {"La": -5.97, "Ca": -4.7}, "in_equilibrium_with": ["elemental C", "solid CaCO₃ from the Materials Project", "solid La₂(CO₃)₃ from our own calculations", "solid La₂O₂(CO₃) from the Materials Project"]}}, "structure": {"cell": {"a": 8.69, "c": 6.125}, "sites": [["Ba", "3e", 0.3122, 0, 0], ["Ca", "3f", 0.6387, 0, 0.5], ["C", "2c", 0, 0, 0.2656], ["C", "2d", "1/3", "2/3", 0.1833], ["C", "2d", "1/3", "2/3", 0.6439], ["O", "6g", 0.0051, 0.8547, 0.2593], ["O", "6g", 0.1791, 0.6539, 0.1807], ["O", "6g", 0.1902, 0.5139, 0.6401]], "relaxed_in": "r²SCAN", "starting_structure": "a measured one from the Crystallography Open Database"}, "ground_state": {"method": "r²SCAN", "program": "our DFT code", "energy_above_hull_meV_per_atom": 0, "magnetic_order": "none"}, "notes_on_the_results": {"notes": ["Aligned by the mean electrostatic potential, HSE06's valence-band top lies 0.88 eV below r²SCAN's, and its conduction-band bottom 0.47 eV above r²SCAN's, whose gap is 4.75 eV with the supercell's settings. Unless it is said below, a deep level stays put while those edges move, so its depth changes by that edge's shift.", "The level (+1/−1) takes more than one electron at once (negative U), and there the charge 0 lies 0.71 eV higher.", "At a charge of +1, it has 8 O at 2.38 to 2.60 Å, where Ca had 8 O at 2.37 to 2.58 Å. At a charge of −1, it has 8 O at 2.24 to 2.65 Å, where Ca had 8 O at 2.37 to 2.58 Å.", "O₂ is taken as no richer than at 1000 K and 1 bar, and all else is at 0 K. With the Fermi level less than 2.75 eV above the valence-band top, or less than 0.53 eV below the conduction-band bottom, its energy is below zero, so it would form until it had pushed the Fermi level back.", "Another form of this crystal is 3 meV per atom lower, so this one may be unstable to a distortion that this supercell can't hold."], "on_the_method": {"known_error": "Twenty donors' levels were 0.15 eV from measured ones on average, but the seven deeper than 0.1 eV were 0.4 off and the worst 1.4; formation energies were 0.5 eV off for Schottky and Frenkel pairs, nearly all in halides, and a like calculation of neutral oxygen vacancies was 0.8 eV off."}}, "run_times": {"this_property": ["Our DFT code, r²SCAN single point (30 atoms, 36 k-points): 22 s on 4 vCPUs (AMD EPYC).", "Our DFT code, HSE06 single point (30 atoms, 18 k-points): 71 s on 16 vCPUs (AMD EPYC).", "Our DFT code, r²SCAN single point with band energies (30 atoms, 60 k-points, bands at 4 k-points): 23 s on 4 vCPUs (AMD EPYC).", "Our DFT code, r²SCAN DFPT Γ-point phonons, permittivity and Born charges with their ground state (30 atoms, 36 k-points, further k-points of its own for the field's response): 93 s on 16 vCPUs (AMD EPYC).", "pydefect, finite-size charge corrections, 10 runs: 2 to 3 s each on 4 vCPUs, summing to 21 s.", "Its runs, timed or not, include those on the perfect crystal, and any on an element, but not those behind its hull of competing phases."]}}